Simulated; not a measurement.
{"property": "core-level binding energies and their shifts (XPS)", "surface": "hydroxylated α-Al₂O₃(0001), with 15.3 bridging OH per nm²", "species": "Hf(NEt2)4 (tetrakis(diethylamido)hafnium), adsorbed whole. No atom of it is within bonding distance of the surface, and it has no ordinary hydrogen bond.", "structure_from": "r²SCAN+rVV10 in our DFT code relaxed it, after a search with a learned potential. It's the lowest structure found in which the adsorbate stays whole, and its reactions, which may lead lower, weren't searched for. In that functional it lies at -1.26 eV from the clean slab and the free adsorbate.", "series": ["Core levels after adsorption of compounds of Hf on hydroxylated α-Al₂O₃(0001), with 15.3 bridging OH per nm², changing the ligands", "Core levels after adsorption of the compounds M(NEt2)4 on hydroxylated α-Al₂O₃(0001), with 15.3 bridging OH per nm², changing the central atom M", "Core levels after adsorption of Hf(NEt2)4 on hydroxylated crystalline oxides, changing the oxide", "Core levels after adsorption of Hf(NEt2)4 on the metals, nitrides and oxides that meet in selective deposition, changing the surface"], "slab": "The slab was cut from the bulk crystal, with 4 Al–O₃–Al layers, of which the lowest is held. Each outer Al was replaced by three H. Its back is bare and relaxed. Here its cell has 49 Al, 84 O, 61 H, Hf, 16 C and 4 N in all, on 1.37 nm², which makes 0.73 of the added species per nm².", "definition": "A binding energy is the energy that takes one electron out of that atom's core shell, with the other electrons relaxed and the nuclei held, as in the main line of an X-ray photoelectron spectrum (XPS). It counts from the clean face's vacuum level, with the substrate's own lines held where they are on the clean face, as spectra are aligned in practice. A measured spectrum counts from the sample's Fermi level, and so lies several eV lower, so it's the distances between the lines here, the substrate's included, that compare with one. A shift is this line less the other, so that a positive one is a higher binding energy. Its initial-state part is the change in the depth of the shell's Kohn–Sham level without a hole, and its final-state part is the rest, which is negative where the hole is better screened. Satellites, multiplets and vibrations are left out.", "method": "Plane-wave PAW DFT in VASP 6.6.1, in r²SCAN, HSE06 and PBEsol, all on that one structure, with a cutoff of 450 eV, real-space projectors, Gaussian smearing of 0.05 eV, the Γ point, and the Coulomb kernel cut off across the vacuum. The PAW files are Al_GW, O, H, Hf_sv_GW, C and N_GW. Each energy is the difference of two self-consistent total energies, with and without the hole (ΔSCF). The hole is spherical and has no spin, and the rest of the core is frozen. The runs have no spin. The electron leaves the slab. Our own classical correction turns the thin slab, with a hole in every cell, into a thick solid with one hole. It treats the hole as a charge in a layered dielectric (after Komsa and Pasquarello, Phys. Rev. Lett. 110, 095505, 2013), whose permittivity is the slab's own answer to a field in r²SCAN. With a hole the bands' fillings are held, with few or no empty bands, so VASP's warnings of too few bands and of their order are expected. The energy is minimised until a step gains under 3 meV, or for at most 16 steps (twice, if those still gain over 30), in PBEsol from the ground state's orbitals, and then in each other functional from the last one's. That aims at the state which grows out of the ground state, though where the hole pulls an empty level down, electrons can drift into it. Charges are Bader's, from critic2, and count the hole's own. They're only a rough guide to a shift, since a hole makes its atom's basin swell, and the border between two atoms of one element moves easily. So a species' gain of Bader electrons overstates what the hole draws from the slab, most of all where its atom is bonded to the surface. A bond here is a distance within about 0.4 Å of the sum of two covalent radii.", "scale": "The calculation gives only differences, so each functional is made to match one measured line of each element, which no shift depends on: Hf 4f7/2 at 14.2 eV from the Fermi level in hafnium (as given by the X-Ray Data Booklet), with HSE06 made to match r²SCAN on HfCl4 gas instead; N 1s at 405.52 eV in NH3 gas (as given by Jana and Herbert, 2023); C 1s at 290.84 eV in CH4 gas (as given by Wang and Chong, 2025); Al 2p3/2 at 72.7 eV from the Fermi level in aluminium (as given by Preobrajenski et al., 2021), with HSE06 made to match r²SCAN on AlCl3 gas instead; O 1s at 539.9 eV in H2O gas (as given by Ozaki et al., 2016). ", "known_errors": "Our lab check was on OH, water and small molecules on oxides, half of them on TiO₂. r²SCAN missed 14 measured shifts between two lines of one element in one sample by 0.30 eV on average, or 11% of their mean size (HSE06 by 0.31 eV and PBEsol by 0.29 eV), and by 1.1 at most, and had the right sign in 14 of the 14 of 0.2 eV or more. It missed 4 distances between lines of unlike elements by 0.34 eV on average, or 0.16% (HSE06 by 0.26 eV and PBEsol by 0.53 eV), and by 0.5 at most. That met our own marks. It had no case like this one, with such a species on this sort of substrate, so these values' errors may be larger. A transition metal's own line in a compound is less sure: r²SCAN missed 6 measured shifts of Ti, Cr, Fe and Co between gases by 0.45 eV on average, or 18% (HSE06 by 0.30 eV). The scale of Hf and Al is set in a metallic crystal, and carries over to other materials less well. On such scales r²SCAN's binding energies of gases were off from measurements by -0.1 to +0.1 eV for Sn, -1.2 to -0.3 eV for Ti, -1.1 to -0.3 eV for Cr, +0.3 to +0.4 eV for Fe and +0.2 to +0.9 eV for Co (at most 0.3%), and no other element was tested. A distance between such a line and another element's has that error too, and shifts between like compounds should be surer. On the molecules by which we chose the PAW files, r²SCAN's shifts differed on average from those of all-electron PySCF, whose whole core relaxes, by 0.04 eV for Hf (2%; 3 molecules; 0.25 eV in the final-state part alone), 0.04 eV for N (1%; 8 molecules; 0.02 eV in the final-state part alone), 0.05 eV for C (1%; 10 molecules; 0.03 eV in the final-state part alone), 0.15 eV for Al (6%; 6 molecules; 0.09 eV in the final-state part alone) and 0.03 eV for O (2%; 8 molecules; 0.05 eV in the final-state part alone). In tests on a few insulators and semiconductors, a line moved by 0.03 eV on average and 0.16 at most with the holes twice as far apart, at the same coverage (21 holes, in PBEsol); by 0.03 eV on average and 0.10 at most with a thicker slab (9 holes, in PBEsol); by 0.01 eV on average and 0.08 at most with a finer k-mesh (15 holes, in PBEsol); by 0.03 eV on average and 0.13 at most with a cutoff of 600 eV and exact projectors (9 holes, in r²SCAN). Between our thin slabs of one compound, the distance of the substrate's own lines from each other varies by up to about 0.4 eV (0.7 in SrTiO₃). No shift of a surface species from a free molecule was checked against measurements, and such a one also has the error of the face's vacuum level. The lines are for this coverage, and include the field of the species in the other cells. In three PBEsol tests outside metals, a quarter of the coverage moved a line by 0.14 to 0.37 eV, or 14 to 27% of the species' change to the vacuum level. A line also depends on its structure: bonds 0.02 Å shorter moved one molecule's Hf 4f by 0.22 eV.", "substrate": {"about": "Its own lines are of a hole on one atom near the clean slab's middle, which is only 4 Å under its outermost atoms, moved by their initial-state shifts to the mean of that element's atoms there.", "binding_energy_eV": {"Al 2p3/2": {"r²SCAN": 77.52, "HSE06": 77.42, "PBEsol": 77.28}, "O 1s": {"r²SCAN": 534.24, "HSE06": 534.16, "PBEsol": 534.34}}, "standard_deviation_of_those_atoms'_levels_in_r²SCAN_eV": {"Al": 0.13, "O": 0.04}, "electronic_permittivity_in_the_slab's_middle_in_r²SCAN": 3.1, "change_of_the_vacuum_level_from_the_clean_face's_in_r²SCAN_eV": -0.13}, "lines": [{"line": "Hf 4f7/2", "atom": "Hf1", "which_is": "Hf in Hf(NEt2)4 (which has no bond to the surface), bonded to 4 N", "atoms_like_it_with_itself": 1, "bond_lengths_ang": {"N": [2.03, 2.03, 2.07, 2.07]}, "height_over_the_clean_face's_outermost_heavy_atom_ang": 4.3, "binding_energy_eV": {"r²SCAN": 19.58, "HSE06": 19.57, "PBEsol": 19.28}, "shifts": [{"from": "free Hf(NEt2)4's Hf bonded to 4 N", "eV": {"r²SCAN": -0.47, "HSE06": -0.48, "PBEsol": -0.49}, "initial-state_part_in_r²SCAN_eV": 0.15, "final-state_part_in_r²SCAN_eV": -0.62}], "in_r²SCAN": {"bader_charge_without_and_with_the_hole_e": [2.33, 2.31], "species'_gain_of_bader_electrons_with_the_hole": 0.07, "correction_for_the_hole's_images_already_included_eV": 2.82}}, {"line": "N 1s", "atom": "N2", "which_is": "N in Hf(NEt2)4 (which has no bond to the surface), bonded to 2 C and Hf", "atoms_like_it_with_itself": 4, "bond_lengths_ang": {"C": [1.46, 1.47], "Hf": [2.07]}, "height_over_the_clean_face's_outermost_heavy_atom_ang": 3.3, "binding_energy_eV": {"r²SCAN": 401.89, "HSE06": 401.93, "PBEsol": 402.05}, "shifts": [{"from": "free Hf(NEt2)4's N bonded to 2 C and Hf", "eV": {"r²SCAN": -0.65, "HSE06": -0.68, "PBEsol": -0.68}, "initial-state_part_in_r²SCAN_eV": 0.08, "final-state_part_in_r²SCAN_eV": -0.73}], "in_r²SCAN": {"bader_charge_without_and_with_the_hole_e": [-1.31, -1.2], "species'_gain_of_bader_electrons_with_the_hole": 0.08, "range_of_the_like_atoms'_initial-state_shifts_from_this_one_eV": [-0.12, 0.14], "correction_for_the_hole's_images_already_included_eV": 2.76}}, {"line": "C 1s", "atom": "C3", "which_is": "C in Hf(NEt2)4 (which has no bond to the surface), bonded to 2 H, N and C", "atoms_like_it_with_itself": 8, "bond_lengths_ang": {"H": [1.1, 1.1], "N": [1.46], "C": [1.53]}, "height_over_the_clean_face's_outermost_heavy_atom_ang": 3.1, "binding_energy_eV": {"r²SCAN": 289.93, "HSE06": 289.97, "PBEsol": 289.91}, "shifts": [{"from": "free Hf(NEt2)4's C bonded to 2 H, N and C (the mean of 8 such atoms, at 290.67 eV in r²SCAN, which lie from 290.57 to 290.90)", "eV": {"r²SCAN": -0.74, "HSE06": -0.74, "PBEsol": -0.78}, "initial-state_part_in_r²SCAN_eV": 0.02, "final-state_part_in_r²SCAN_eV": -0.76}], "in_r²SCAN": {"bader_charge_without_and_with_the_hole_e": [0.41, -0.74], "species'_gain_of_bader_electrons_with_the_hole": 0.07, "range_of_the_like_atoms'_initial-state_shifts_from_this_one_eV": [-0.23, 0.22], "correction_for_the_hole's_images_already_included_eV": 2.74}}, {"line": "C 1s", "atom": "C4", "which_is": "C in Hf(NEt2)4 (which has no bond to the surface), bonded to 3 H and C", "atoms_like_it_with_itself": 8, "bond_lengths_ang": {"H": [1.09, 1.09, 1.09], "C": [1.53]}, "height_over_the_clean_face's_outermost_heavy_atom_ang": 3.1, "binding_energy_eV": {"r²SCAN": 289.2, "HSE06": 289.22, "PBEsol": 289.18}, "shifts": [{"from": "free Hf(NEt2)4's C bonded to 3 H and C", "eV": {"r²SCAN": -0.78, "HSE06": -0.78, "PBEsol": -0.79}, "initial-state_part_in_r²SCAN_eV": 0.03, "final-state_part_in_r²SCAN_eV": -0.81}], "in_r²SCAN": {"bader_charge_without_and_with_the_hole_e": [-0.05, -1.12], "species'_gain_of_bader_electrons_with_the_hole": 0.07, "range_of_the_like_atoms'_initial-state_shifts_from_this_one_eV": [-0.01, 0.18], "correction_for_the_hole's_images_already_included_eV": 2.72}}], "agreement_of_the_functionals": {"shifts_whose_sign_they_agree_on": 4, "shifts_whose_sign_they_disagree_on": 0, "their_mean_span": "0.03 eV, or 4% of the shifts' mean size"}, "structure": {"about": "In Å, with z along the outward normal. The atoms with lines are numbered, and the rest of the species and the slab's nearest atoms follow.", "cell_ang": [[12.576, 0.0, 0.0], [-6.288, 10.891, 0.0], [0.0, 0.0, 26.0]], "atoms": ["Hf1 0.00 0.00 0.00", "N2 1.62 -0.77 -1.03", "C3 -2.13 1.89 -1.21", "C4 0.07 4.08 -1.16", "C -0.41 0.23 4.11", "C -0.23 0.95 2.78", "N 0.72 0.31 1.87", "C 2.05 0.12 2.40", "C 2.75 1.40 2.86", "H -0.67 -0.81 3.96", "H 0.50 0.27 4.71", "H -1.21 0.71 4.69", "H -1.21 1.00 2.27", "H 0.05 2.00 2.97", "H 2.04 -0.60 3.23", "H 2.65 -0.35 1.61", "H 2.78 2.14 2.06", "H 2.24 1.85 3.71", "H 3.77 1.18 3.16", "C -1.57 -3.72 1.12", "C -1.87 -2.23 1.24", "N -1.42 -1.44 0.10", "C -2.00 -1.83 -1.18", "C -3.53 -1.76 -1.24", "H -1.84 -4.23 2.05", "H -0.50 -3.88 0.94", "H -2.13 -4.18 0.31", "H -2.94 -2.09 1.42", "H -1.36 -1.83 2.12", "H -1.68 -2.85 -1.46", "H -1.60 -1.17 -1.97", "H -3.88 -0.75 -1.01", "H -3.98 -2.44 -0.52", "H -3.88 -2.04 -2.23", "C -0.34 3.09 -0.08", "N -0.82 1.81 -0.58", "C -3.30 2.04 -0.24", "H 0.86 3.64 -1.79", "H -0.77 4.35 -1.80", "H 0.46 5.00 -0.72", "H -1.09 3.57 0.57", "H 0.53 2.89 0.57", "H -2.28 0.98 -1.80", "H -2.17 2.72 -1.93", "H -3.22 2.96 0.35", "H -4.25 2.08 -0.78", "H -3.33 1.19 0.45", "C 2.79 1.39 -1.18", "C 2.91 -0.12 -1.23", "C 1.70 -2.23 -1.23", "C 2.42 -2.97 -0.11", "H 2.16 1.78 -1.98", "H 3.78 1.86 -1.26", "H 2.37 1.72 -0.22", "H 3.34 -0.44 -2.19", "H 3.63 -0.45 -0.46", "H 2.20 -2.43 -2.19", "H 0.68 -2.63 -1.31", "H 2.42 -4.05 -0.31", "H 1.92 -2.81 0.85", "H 3.45 -2.66 -0.01", "H -2.96 1.69 -3.50", "H 0.58 4.80 -3.48", "H -2.00 -3.02 -3.51", "H 3.54 -0.99 -4.32", "H -4.11 -0.20 -3.46", "H -4.54 -2.55 -4.30", "H 3.99 1.31 -3.46", "H 0.41 -1.78 -3.45", "H -0.46 2.76 -3.45", "H 1.42 0.14 -3.44", "O 2.79 -1.61 -4.33", "H 2.48 -4.56 -3.50", "O -1.71 -0.06 -4.30", "O -2.43 -2.71 -4.32", "O -4.26 -0.50 -4.36", "O 1.89 3.05 -4.30", "O 3.83 1.06 -4.37", "O -5.30 -3.17 -4.30", "O -3.34 1.96 -4.34", "O 2.07 -4.27 -4.31", "O 0.25 5.07 -4.34", "H -1.84 5.22 -4.28", "H -0.95 0.56 -4.29", "O -0.66 2.61 -4.37"]}, "run_times": ["the ground state of a slab in VASP, in PBEsol and then r²SCAN and then HSE06, with its answer to a field (215 atoms): 2,740 s on 16 vCPUs (Intel Xeon).", "a core hole of a slab in VASP, in PBEsol and then r²SCAN and then HSE06, 4 runs (215 atoms): 1,568 to 2,199 s each on 16 vCPUs (Intel Xeon)."]}